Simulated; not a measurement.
{"title": "A matched pair for the selective deposition of Al: AlHMe₂, with no inhibitor, on Cu(111) and on SiO₂", "precursor": "AlHMe₂ [hydridodimethylaluminium]", "co-reactant": "H₂ [hydrogen]", "series": ["Selective deposition: each precursor, with no inhibitor, on two surfaces. The first is bare Cu(111), and the second is amorphous SiO₂ with 4.1 OH per nm²"], "method": "Plane-wave PAW DFT, on periodic slabs. Learned potentials quenched any glass and proposed the poses and paths, and r²SCAN+rVV10 refined the lowest, so it gives the structures, bond lengths and charges. The other functionals' energies are single points on those structures, with hybrids only where the slab has a gap. A lower pose or path may exist, and only a few sorts of first reaction were searched.", "known_errors": "Such calculations failed our test of whether they predict a measured selectivity. A kinetic rule, which we fixed beforehand, turned their energies into a call of growth on one surface, on the other, or with no selectivity. It was right for 22 of 50 published cases (44%), where always saying “no selectivity” is right for 25. Of the 25 selective cases it got 6 and had 3 backwards, and it called 9 of the other 25 selective. Where all the functionals agreed it was right for 19 of 38. On 24 further cases it got 11, as does that same guess. This tests the slabs, the energies and that rule together, and says nothing of any one energy's accuracy. The simpler comparisons of rates that are given here weren't tested themselves, and neither they nor the methods' agreement should be read as a forecast of whether or where a film grows. Each surface is one small, ideal patch, which is taken to stay as it is. A rate is that of the most reactive site that was found, however scarce, so a face with few such sites can seem as reactive as one with many. Steps, grain boundaries, dirt, later reactions, the precursor's decomposition in the gas and the growth of nuclei are left out, so a ratio of first steps' rates isn't a film's selectivity. This method's transition states missed our check against measurements: r²SCAN+rVV10 put 18 of 19, mostly of small molecules on silicon and metals, lower against the gas than experiments do, and was off by 0.38 eV on average (76% of their mean size, or 3.7 decades in a rate at 250 °C), and rev-vdW-DF2 by 0.30 eV (59%). A second check judged r²SCAN+rVV10's mean errors by pass marks that we fixed beforehand. Its measurements are mostly of small molecules, and its desorptions mostly of weakly bound ones, near 200 K. The 55 free-energy barriers to desorption from metals were 22% off, mostly too high, which passes, but is no better than guessing one value for all (rev-vdW-DF2 was 30% off, mostly too low, and misses). Without Au and Ag r²SCAN+rVV10's error is 32%, which would miss. The 31 on bare oxides and graphite were 18% off, which passes (rev-vdW-DF2 was 29% off, and misses). The 20 prefactors of desorption were 1.5 decades off, mostly too high, which only just passes, but is no better than guessing one value for all. The 16 free-energy barriers to a first reaction on metals were 26% off, mostly too low, which misses (rev-vdW-DF2 was 26% off, mostly too low, and misses). The 14 free-energy barriers to a layer's decomposition on metals were 51% off, mostly too high, which misses, and is no better than guessing one value for all (rev-vdW-DF2 was 50% off, and misses). The worst was four times too high, in a perfect layer that left its fragments no free site, and 3 more layers gave no value. The 10 chances that a precursor reacts at a collision were 4.2 decades off, too high in 8, which misses, and is no better than guessing one value for all (rev-vdW-DF2 was 4.0 decades off, too high in 8, and misses). About half of those references are our estimates from the dose that saturates a face, whereas the calculation is for its best site. The 12 chances that H₂ or CH₄ reacts at a collision with a metal were 1.6 decades off, too high in 12, which passes (rev-vdW-DF2 was 1.0 decades off, too high in 10, and passes). The 43 full layers' densities were 27% off, which misses. On metals the outcome was right for 42 of 43 molecules that react on heating, and 18 of 27 that leave whole, which misses. Another 5 of its slowest cases hadn't ended. No rate was checked for a precursor of Mo, Ru or Hf, on a native oxide, or for any precursor on a layer. The SiO₂ slab isn't in its lowest form. The values here count from the slab as it was prepared, unless they say otherwise.", "definitions": "Energies are electronic ones, in eV, with no zero-point term. A binding energy, a top and a reaction energy count from the surface and the molecule apart, and are negative where they lie lower. A reaction's top is its highest saddle, or what stands in for one, and its products may lie higher still. Its barrier is that top above the whole molecule's bound state, as it's given. No barrier was searched between that state and the gas or a path's start, so the desorption barrier is taken as the binding's size. A reaction's values are those of the site where its path was followed, and its product may lie lower at another. A table of the fastest reaction's rates takes each method's own fastest at each temperature. A star marks what is bound to the surface, and ·H a molecule or ligand that has taken up a hydrogen.", "rates": {"about": "Rates are by transition-state theory, from each named method's energies on r²SCAN+rVV10's structures, with a value for each temperature. The spread is the range of the methods' logarithms. rev-vdW-DF2 and optB88-vdW are close kin, so their agreement shows little. Gases are ideal, with their translation, rigid rotation, symmetry number and spin. Calculated vibrations are r²SCAN+rVV10's harmonic ones, of the whole molecule and of the surface's light atoms that it engages. A small imaginary one counts as real, and any under 50 cm⁻¹ is raised to that. Estimated vibrations come from a rule of ours, which turns a gas's rigid motions into soft vibrations and is fitted to calculated ones, so their prefactors are only typical ones. On 919 calculated states, most of them outside that fit, it misses the free energy's thermal part by 12% on average (about 13-fold in a rate at 280 °C), and by far more with bulky ligands, so it's shifted to match a like calculated state where there is one. Every site is taken to cover 0.2 nm², to match the calculated one, to ignore its neighbours and to trap each molecule that strikes it while it's empty. Desorption follows from that by detailed balance. “At once” marks a constant over kT/h, about 10¹³ s⁻¹, where this theory fails and no spread is given. A reaction's rate is how fast an unreacted site is converted for good, if that were its only reaction. A product can fall back until its by-product leaves, or until a further step uses it up, which is assumed to take a second. Only the time that a site spends unreacted is counted, so a rate can exceed that step's. A reaction with no barrier, whose product lies below the bound molecule, is taken straight from the gas, with no wait as that molecule, so its rate is an upper limit. An H atom that splits off an arriving molecule on a metal is assumed not to return. The rate includes the wait for a molecule, so it can't exceed the collisions, and methods that all reach that limit may still differ on the barrier. Tunnelling, other conformers and a weakly bound molecule's free gliding are left out, so the spread isn't the whole error. These are single steps on an ideal face, and not rates of growth.", "celsius": [150, 250, 350], "pressures_Pa": {"precursor": 10, "co-reactant": 100}}, "surfaces": {"Cu(111)": {"is": "bare Cu(111)", "work_function_eV": {"r²SCAN+rVV10": 4.93}}, "SiO₂": {"is": "amorphous SiO₂ with 4.1 OH per nm²", "note": "This is one patch of 1.5 nm² of one glass, whose sites differ from each other and from other patches'. It has strained small rings, and hollows about 5 Å deep.", "slab's_band_edges_from_the_vacuum_eV": {"r²SCAN+rVV10": {"highest_filled": -8.15, "lowest_empty": -1.93}, "HSE06-D3(BJ)": {"highest_filled": -9.09, "lowest_empty": -1.75}}}}, "precursor_on_the_clean_surfaces": {"Cu(111)": {"cell": "0.88 nm², 64 atoms before the gas, 4×4 k-points and 510 eV", "whole_molecule": {"held_by": "3 bonds between its Al and the face's Cu and 1 bond between its H and the face's Cu", "shortest_distances_Å": {"its Al to the face's Cu": 2.5, "its H to the face's Cu": 1.59}, "its_most_stretched_bond": "Al–H, by 15%", "bader_charge_of_the_bound_molecule_e": 0.22, "binding_energy_eV": {"r²SCAN+rVV10": -1.75, "rev-vdW-DF2": -1.38, "optB88-vdW": -1.37, "spread": "0.38 eV (22%)"}, "vibrations": "calculated", "desorption": {"log10_prefactor_per_second_at_250_C": 16.7, "log10_rate_constant_per_second": {"r²SCAN+rVV10": [-3.2, 0.7, 3.2], "rev-vdW-DF2": [1.2, 4.2, 6.2], "optB88-vdW": [1.3, 4.2, 6.2], "spread": [4.5, 3.5, 3.0]}}}, "fastest_reaction_by_r²SCAN+rVV10_at_250_C": {"equation": "AlHMe₂ → AlMe₂* + H*", "doubts": ["Some of these results are doubtful; see the notes after them."], "sort": "scission of its Al–H bond", "bader_charge_of_the_gas's_atoms_at_its_end_e": 0.32, "reaction_energy_eV": {"r²SCAN+rVV10": -1.87, "rev-vdW-DF2": -1.48, "optB88-vdW": -1.44, "spread": "0.43 eV (23%)"}, "vibrations": "calculated", "notes_on_the_results": {"doubts": ["No barrier was found on the path to its product, so its rate is an upper limit."]}}, "log10_rate_of_the_fastest_reaction_per_site_per_second": {"r²SCAN+rVV10": [4.5, 4.5, 4.4], "rev-vdW-DF2": [4.5, 4.5, 4.4], "optB88-vdW": [4.5, 4.5, 4.4], "spread": [0.0, 0.0, 0.0]}, "other_reactions": [{"equation": "AlHMe₂ → AlHMe* + Me*", "r²SCAN+rVV10": {"top_eV": -1.32, "reaction_energy_eV": -1.53}, "notes_on_the_results": {"doubts": ["At 250 °C its product mostly falls back."]}}]}, "SiO₂": {"cell": "1.45 nm², 101 atoms before the gas, 1×1 k-points and 540 eV", "doubts": ["Some of these results are doubtful; see the notes after them."], "whole_molecule": {"held_by": "1 bond between its Al and the face's O and 2 dihydrogen bonds between its H and the face's H", "shortest_distances_Å": {"its Al to the face's O": 1.94, "its H to the face's H": 1.74}, "its_most_stretched_bond": "Al–H, by 4%", "bader_charge_of_the_bound_molecule_e": 0.09, "binding_energy_eV": {"r²SCAN+rVV10": -1.38, "rev-vdW-DF2": -1.2, "optB88-vdW": -1.3, "HSE06-D3(BJ)": -1.37, "ωB97M-V": -1.26, "spread": "0.18 eV (13%)"}, "vibrations": "calculated", "desorption": {"log10_prefactor_per_second_at_250_C": 18.2, "log10_rate_constant_per_second": {"r²SCAN+rVV10": [2.8, 5.7, 7.7], "rev-vdW-DF2": [4.9, 7.5, 9.2], "optB88-vdW": [3.8, 6.5, 8.4], "HSE06-D3(BJ)": [3.0, 5.9, 7.9], "ωB97M-V": [4.2, 6.9, 8.7], "spread": [2.1, 1.8, 1.5]}}}, "fastest_reaction_by_r²SCAN+rVV10_at_250_C": {"equation": "O–H* + AlHMe₂ → O–AlHMe* + CH₄", "sort": "exchange of its Me with the face's O–H", "lengths_at_its_top_Å": {"O–H, parting": 1.11, "Al–C, parting": 2.05, "H–C, forming": 1.56, "Al–O, forming": 1.82}, "barrier_eV": {"r²SCAN+rVV10": 0.35, "rev-vdW-DF2": 0.34, "optB88-vdW": 0.38, "HSE06-D3(BJ)": 0.41, "ωB97M-V": 0.52, "spread": "0.18 eV (51%)"}, "top_eV": {"r²SCAN+rVV10": -1.03, "rev-vdW-DF2": -0.86, "optB88-vdW": -0.92, "HSE06-D3(BJ)": -0.95, "ωB97M-V": -0.74, "spread": "0.29 eV (28%)"}, "reaction_energy_with_the_by_product_in_the_gas_eV": {"r²SCAN+rVV10": -2.87, "rev-vdW-DF2": -2.67, "optB88-vdW": -2.78, "HSE06-D3(BJ)": -2.78, "ωB97M-V": -2.77, "spread": "0.20 eV (7%)"}, "desorption_barrier_of_the_by_product_eV": "The products lie under 0.1 eV higher apart than where the path ended, which may be a strained state.", "vibrations": "calculated", "log10_prefactor_per_second_at_250_C": 12.4}, "log10_rate_of_the_fastest_reaction_per_site_per_second": {"r²SCAN+rVV10": [4.5, 4.5, 4.4], "rev-vdW-DF2": [4.5, 4.5, 4.4], "optB88-vdW": [4.5, 4.5, 4.4], "HSE06-D3(BJ)": [4.5, 4.5, 4.4], "ωB97M-V": [4.5, 4.5, 4.3], "spread": [0.0, 0.0, 0.1]}, "other_reactions": [{"equation": "AlHMe₂ → AlC₂H₆* + H*", "r²SCAN+rVV10": {"top_eV": -0.18, "reaction_energy_eV": -2.22}}, {"equation": "O–H* + AlHMe₂ → O–AlMe₂* + H₂", "notes_on_the_results": {"doubts": ["No path was found."]}}], "notes_on_the_results": {"doubts": ["No result was reached for exchange of its H with the face's O–H, which might be fast."]}}}, "co_reactant_on_the_clean_surface": {"Cu(111)": {"cell": "0.88 nm², 64 atoms before the gas, 4×4 k-points and 510 eV", "whole_molecule": {"held_by": "no bond or hydrogen bond, going by distances", "shortest_distances_Å": {"its H to the face's Cu": 2.99}, "bader_charge_of_the_bound_molecule_e": -0.01, "binding_energy_eV": {"r²SCAN+rVV10": -0.04, "rev-vdW-DF2": -0.04, "optB88-vdW": -0.06, "spread": "0.02 eV"}, "vibrations": "calculated", "desorption": {"log10_prefactor_per_second_at_250_C": 11.4, "log10_rate_constant_per_second": {"r²SCAN+rVV10": [11.9, 11.8, 11.7], "rev-vdW-DF2": [12.0, 11.9, 11.8], "optB88-vdW": [11.8, 11.7, 11.6], "spread": [0.2, 0.2, 0.2]}}}, "fastest_reaction_by_r²SCAN+rVV10_at_250_C": {"equation": "H₂ → H* + H*", "doubts": ["Some of these results are doubtful; see the notes after them."], "sort": "scission of its H–H bond", "lengths_at_its_top_Å": {"H–H, parting": 0.91}, "bader_charge_of_the_gas's_atoms_at_its_end_e": -0.6, "barrier_eV": {"r²SCAN+rVV10": 0.37, "rev-vdW-DF2": 0.57, "optB88-vdW": 0.68, "spread": "0.31 eV (84%)"}, "top_eV": {"r²SCAN+rVV10": 0.33, "rev-vdW-DF2": 0.53, "optB88-vdW": 0.62, "spread": "0.29 eV (88%)"}, "reaction_energy_eV": {"r²SCAN+rVV10": -0.73, "rev-vdW-DF2": -0.38, "optB88-vdW": -0.28, "spread": "0.45 eV (62%)"}, "vibrations": "calculated", "log10_prefactor_per_second_at_250_C": 9.6, "notes_on_the_results": {"doubts": ["By r²SCAN+rVV10 at 250 °C its H could return within a second, so its rate holds only if that H is carried off.", "Its reaction energy is that of a lower form of the product, to which no way was calculated."]}}, "log10_rate_of_the_fastest_reaction_per_site_per_second": {"r²SCAN+rVV10": [0.7, 1.4, 1.8], "rev-vdW-DF2": [-1.7, -0.6, 0.2], "optB88-vdW": [-2.8, -1.5, -0.6], "spread": [3.5, 2.9, 2.4]}}}, "comparison": {"about": "These are calculated steps on ideal slabs, and no forecast of whether or where a film grows, even where the methods agree. A rule that we built on such steps called 22 of 50 published cases of selective deposition rightly (44%), where always saying “no selectivity” gets 25. What follows comes from the same states as the rates above. The precursor's uptake is how often an empty site gains it for at least a second. Where the bound molecule stays that long, every collision is assumed to count, less any that a calculated saddle before that state turns back. Otherwise it's the collisions times the chance of its likeliest reaction that leaves its central atom there. It has a range where a product can fall back or carry that atom off, or where the whole molecule, if it ignored its neighbours, would fill most sites but leaves within a second, as the further step that uses that state up takes a second or no time. Where r²SCAN+rVV10 has a by-product leave within that second, its calculated exit is the further step, and gives no range.", "log10_of_the_precursor's_uptake_on_Cu(111)_over_that_on_SiO₂": {"r²SCAN+rVV10": [0.0, 0.0, 0.0], "rev-vdW-DF2": [0.0, 0.0, 0.0], "optB88-vdW": [0.0, 0.0, 0.0], "spread": [0.0, 0.0, 0.0]}, "at_250_C": "By r²SCAN+rVV10, on Cu(111) the precursor is taken up by reacting (AlHMe₂ → AlMe₂* + H*), at about 10^4 s⁻¹. On Cu(111) DFT didn't search for a barrier on the way to that path's start, so the rate may be too high. On SiO₂ the precursor is taken up by reacting (O–H* + AlHMe₂ → O–AlHMe* + CH₄), at about 10^4 s⁻¹. Its calculated uptake is within tenfold on the two by all 3 methods. It's over 1 s⁻¹ on both by all 3 methods."}, "run_times": {"about": "Measured hours of all the calculations that this pair draws on, most of which other records share. A card is a GPU.", "programs": ["dft", "dft", "PET-MAD-S 1.6.0", "simple-dftd3 1.7"], "r²SCAN+rVV10": {"core_hours": 316.05}, "rev-vdW-DF2": {"core_hours": 23.5}, "optB88-vdW": {"core_hours": 38.75}, "HSE06-D3(BJ)": {"core_hours": 20.49}, "ωB97M-V": {"core_hours": 41.68, "card_hours": 0.01}, "searches, and other runs": {"core_hours": 119.44, "card_hours": 0.06}}}